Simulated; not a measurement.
{"material": "amorphous Ta₂O₅", "defect": "interstitial Br", "method": "These results are calculated by density functional theory, in the hybrid HSE06 unless a key names another functional. The film is modelled by 6 periodic cells, with no surface, which were chosen from 8 for a low energy and a wide gap. First the learned potential PET-MAD-S 1.6 quenched them from the melt at about 70 K/ps, with springs to keep hot anions from pairing. r²SCAN then aged each by keeping whichever of over 100 local disturbances lowered it, and r²SCAN+rVV10 relaxed it to zero stress. Plain r²SCAN then relaxed its atoms once more. Each site is a random hollow of a cell. The film only relaxes about the defect, and isn't melted or annealed with it, so an impurity that was there during growth may be bonded otherwise. The search can move the defect by a bond or more, and to another place at each charge. Our plane-wave PAW DFT code relaxed each charge at fixed volume and spin, first in r²SCAN (500 eV) from distorted starts and from the neighbouring charges' structures, and then in HSE06 (450 eV) from the best of those, at Γ. Spin–orbit coupling and zero-point motion are left out. Charged cells have Kumagai and Oba's correction, and vertical levels that of Gake et al., both in our own code, with the film's dielectric constants from perturbation theory in r²SCAN, at Γ in one to three of its cells.", "known_error": "In our tests, mostly on vacancies, H and main-group guests in oxides and nitrides, a site's thermodynamic level in HSE06 moved by 0.05 eV in VASP at the same structures (root mean square), by 0.2 in a cell four times as large, and by 0.2 with 60% more starts, which moved a mean of six sites by 0.1. Most hardly moved, and a few by 1 eV or more. Those starts moved HSE06's vertical levels by 0.4 eV, and formation energies in both HSE06 and r²SCAN by 0.2, apart from two sites in Si₃N₄. Where we compared them, HSE06's gaps of such cells lay from about 1.5 eV under measured ones (SiO₂ and AlN) to about 1 over (Nb₂O₅), so whether a level near an edge is in a real film's gap isn't settled.", "check_against_measurements": "In HSE06, eleven vertical levels in amorphous oxides were 0.9 eV from measured absorption, photoemission and detrapping energies (root mean square), which misses our bar of 0.6, though an absorption also has the attraction that these leave out. The error in a change was 1.2 eV, against 2.1 for predicting none. HSE06's thermodynamic levels in two silicate glasses failed against redox potentials in melts: under 80% of pairs were in order, and changes were worse than predicting none. A melt compensates each charge and these cells don't, and the errors follow the defect's charge, by about 1 eV for each unit.", "definitions": "A level is the Fermi level at which two relaxed charges are equal in energy, whatever barrier lies between them. A vertical level keeps the atoms of its first charge, and has no attraction between electron and hole. Each method's edges are its own highest filled and lowest empty levels of the same cell with nothing added. They can be tail states, and they and the film's own traps can lie on the miscoordinated atoms that a fast quench leaves. U is the level at which a charge gains an electron less that at which it loses one. It is given only at sites where every carrier is on or beside the defect, so its mean needn't be the difference of the mean levels. A carrier counts as spread if under about half of it lies in a sphere of 15 atoms' volume. So small a cell can't hold a shallow, hydrogen-like state. A state with no unpaired electron is spin-restricted. Each method has its own state of each charge, which is the lowest that it found, except that one with a spread carrier has to be 0.7 eV lower to count, and one with a carrier trapped elsewhere 0.5 eV. Charges that weren't tried can be lower, as the film itself can trap further carriers. A bond is any contact within 0.45 Å of the covalent radii's sum that no third atom bridges at over 80°. Formation energies have the Fermi level at the method's own valence edge, and exchange atoms with solid Br₂. They leave out what the glass itself gained, where undoing the defect shows a gain. An atom's spin or share is that in its Voronoi cell.", "charges_tried": ["+1", "0", "−1"], "site": "2 of 6", "place_angstrom": [3.5, 10.15, 4.35], "the_host_cells_atoms_by_number_of_bonds_in_r2scan": {"O": {"2": 39, "3": 36}, "Ta": {"5": 3, "6": 19, "7": 7, "8": 1}}, "structure_before_relaxing_made_from_the_r2scan_host": {"lattice_angstrom": [[10.972, 0.326, 0.178], [0.326, 10.692, 0.306], [0.178, 0.302, 11.403]], "positions_angstrom": {"O1": [9.12, 1.11, 5.41], "O2": [6.64, 9.66, 9.04], "O3": [6.94, 6.23, 7.43], "O4": [2.41, 11.3, 6.2], "O5": [-0.69, 6.85, 5.86], "O6": [0.71, 10.57, 8.87], "O7": [4.7, 2.61, 10.35], "O8": [5.0, 7.22, 8.99], "O9": [5.05, 10.96, 4.93], "O10": [4.13, 5.21, 5.41], "O11": [1.78, 2.2, 9.85], "O12": [7.24, 2.14, 0.61], "O13": [6.12, 8.64, 3.87], "O14": [2.3, 6.56, 7.61], "O15": [3.1, 6.68, 10.69], "O16": [1.21, -0.17, 0.06], "O17": [9.2, 5.9, 4.28], "O18": [11.85, 8.94, 10.78], "O19": [10.72, 2.73, 11.84], "O20": [6.11, 3.66, 3.48], "O21": [3.36, 7.73, 4.37], "O22": [10.75, 1.38, 3.61], "O23": [0.74, 7.41, 3.54], "O24": [1.09, 4.45, 0.43], "O25": [10.9, 8.22, 8.24], "O26": [6.83, 5.93, 4.72], "O27": [7.34, 10.65, 6.46], "O28": [9.76, 2.86, 9.66], "O29": [2.49, 4.42, 9.53], "O30": [5.36, 8.13, 11.57], "O31": [5.08, 6.54, 2.51], "O32": [4.83, 9.87, 7.11], "O33": [9.37, 0.71, 1.64], "O34": [8.5, 4.32, 6.14], "O35": [7.92, 8.31, 6.05], "O36": [9.06, 9.84, 4.25], "O37": [0.17, 4.16, 8.31], "O38": [1.68, 2.04, 1.8], "O39": [10.62, 2.53, 6.91], "O40": [9.73, 5.13, 11.0], "O41": [7.64, 4.14, 8.94], "O42": [5.32, 7.67, 6.09], "O43": [-1.21, 10.54, 10.7], "O44": [2.3, 7.06, 1.43], "O45": [9.37, 5.84, 7.84], "O46": [1.03, 5.11, 5.94], "O47": [9.27, 8.24, 10.52], "O48": [0.05, 4.51, 2.79], "O49": [8.17, 2.11, 7.61], "O50": [3.13, 0.96, 8.37], "O51": [4.05, 9.06, 2.14], "O52": [7.53, 6.54, 10.31], "O53": [1.52, 9.93, 2.88], "O54": [2.13, 5.14, 3.78], "O55": [3.35, 3.11, 3.4], "O56": [2.87, 3.1, 7.06], "O57": [10.34, 6.9, 1.13], "O58": [4.72, 1.64, 1.7], "O59": [1.23, 2.74, 4.7], "O60": [5.44, 5.37, 10.97], "O61": [3.26, 9.29, 9.56], "O62": [6.61, 10.23, 1.36], "O63": [3.38, 4.55, 1.39], "O64": [5.05, 10.72, 10.9], "O65": [4.38, 2.5, 5.35], "O66": [4.72, 4.62, 8.47], "O67": [7.19, 1.25, 9.94], "O68": [7.52, 7.62, 1.45], "O69": [7.94, 5.13, 1.75], "O70": [11.21, 10.17, 6.13], "O71": [0.66, 6.06, 9.71], "O72": [6.82, 1.14, 3.43], "O73": [8.72, 3.01, 3.49], "O74": [9.09, 10.19, 8.16], "O75": [5.35, 1.66, 7.69], "Ta76": [2.46, 8.34, 2.86], "Ta77": [4.45, 6.31, 12.17], "Ta78": [7.82, 4.61, 3.48], "Ta79": [5.12, 9.08, 9.89], "Ta80": [0.24, 5.82, 4.24], "Ta81": [0.33, 6.09, 7.58], "Ta82": [2.77, 3.79, 5.21], "Ta83": [5.98, 8.61, 1.94], "Ta84": [0.95, 6.64, -0.04], "Ta85": [8.39, 6.34, 6.15], "Ta86": [1.78, 3.88, 2.24], "Ta87": [0.42, 0.71, 1.55], "Ta88": [5.6, 1.16, 0.05], "Ta89": [11.29, 4.23, 10.46], "Ta90": [8.83, 1.56, -0.27], "Ta91": [9.37, 9.85, 6.15], "Ta92": [8.78, 6.74, 11.74], "Ta93": [8.68, 1.03, 3.46], "Ta94": [0.26, 1.14, 5.36], "Ta95": [10.26, 9.46, 9.58], "Ta96": [5.11, 2.06, 3.51], "Ta97": [3.45, 2.87, 8.94], "Ta98": [7.32, 11.47, 8.37], "Ta99": [3.45, 6.04, 8.92], "Ta100": [6.5, 5.53, 9.11], "Ta101": [6.09, 9.38, 5.7], "Ta102": [3.84, 0.93, 6.44], "Ta103": [4.97, 6.63, 4.59], "Ta104": [2.15, 10.82, 9.91], "Ta105": [9.28, 3.69, 7.79], "Br106": [3.5, 10.15, 4.35]}}, "gap_in_hse06_ev": 4.84, "gap_in_r2scan_ev": 3.73, "levels": [{"charges": "+1/0", "above_valence_edge_in_hse06_ev": 3.29, "below_conduction_edge_in_hse06_ev": 1.55, "above_valence_edge_in_r2scan_ev": 2.38}, {"charges": "0/−1", "above_valence_edge_in_hse06_ev": 1.72, "below_conduction_edge_in_hse06_ev": 3.12, "above_valence_edge_in_r2scan_ev": 0.97}, {"charges": "+1/−1", "above_valence_edge_in_hse06_ev": 2.51, "below_conduction_edge_in_hse06_ev": 2.34, "above_valence_edge_in_r2scan_ev": 1.67}], "vertical_levels": [{"from_charge": "0", "to_charge": "+1", "above_valence_edge_in_hse06_ev": 0.71, "below_conduction_edge_in_hse06_ev": 4.14}, {"from_charge": "0", "to_charge": "−1", "above_valence_edge_in_hse06_ev": 3.89, "below_conduction_edge_in_hse06_ev": 0.95}, {"from_charge": "−1", "to_charge": "0", "above_valence_edge_in_hse06_ev": 0.05, "below_conduction_edge_in_hse06_ev": 4.79}], "u_by_charge_in_hse06_ev": {"0": -1.57}, "states_in_hse06": [{"charge": "+1", "unpaired_electrons": 0, "carriers": "on or beside the defect", "lowest_of_the_charges_tried_at_fermi_levels": "below 2.51 eV", "formation_energy_in_r2scan_ev": -0.4, "correction_included_in_hse06_ev": 0.26, "bonds_of_the_added_Br": "O at 1.80 Å", "new_bonds_between_anions": ["O70–Br106 at 1.80 Å"], "unpaired_electrons_tried_in_either_method": [0, 2], "starts": {"HSE06": 1, "r²SCAN": 26}, "largest_force_ev_per_angstrom": 0.031, "relaxed_positions_of_atoms_that_moved_over_0.15_angstrom": {"O1": [9.27, 0.98, 5.48], "O4": [2.44, 11.49, 6.16], "O5": [-1.04, 7.39, 6.14], "O21": [3.32, 7.52, 4.29], "O23": [0.66, 7.29, 3.41], "O25": [11.09, 8.31, 8.42], "O35": [7.69, 8.31, 5.94], "O46": [0.64, 5.42, 5.92], "O48": [0.07, 4.36, 2.7], "O53": [1.34, 9.83, 2.74], "O55": [3.35, 2.94, 3.4], "O59": [1.16, 2.95, 4.81], "O65": [4.55, 2.52, 5.32], "O69": [8.05, 5.15, 1.88], "O73": [8.74, 2.99, 3.68], "Ta80": [0.24, 5.67, 4.08], "Ta81": [0.26, 6.21, 7.66], "Ta82": [2.93, 3.71, 5.14], "Ta91": [9.25, 9.62, 6.17], "Ta93": [8.78, 1.02, 3.57], "Ta94": [0.3, 1.31, 5.39], "Br106": [1.75, 8.78, 5.77]}}, {"charge": "0", "unpaired_electrons": 1, "carriers": "on or beside the defect", "formation_energy_in_r2scan_ev": 1.97, "bonds_of_the_added_Br": "Ta at 2.80 Å", "atoms_with_most_spin": [{"atom": "Br106", "spin": 0.67}, {"atom": "O70", "spin": 0.14, "from_the_added_atom_angstrom": 2.4, "bonds": "Ta at 1.89, Ta at 2.05 Å"}, {"atom": "O21", "spin": 0.12, "from_the_added_atom_angstrom": 2.4, "bonds": "Ta at 1.87, Ta at 1.90 Å"}], "other_minima": [{"uncorrected_energy_over_this_in_hse06_ev": 0.38, "unpaired_electrons": 1}], "unpaired_electrons_tried_in_either_method": [1], "starts": {"HSE06": 2, "r²SCAN": 16}, "largest_force_ev_per_angstrom": 0.028, "relaxed_positions_of_atoms_that_moved_over_0.15_angstrom": {"O4": [2.4, 11.46, 6.2], "O21": [3.41, 7.29, 4.12], "O23": [0.68, 7.29, 3.45], "O31": [5.25, 6.5, 2.46], "O53": [1.36, 9.85, 2.71], "O70": [11.14, 10.3, 6.23], "Br106": [2.16, 8.71, 5.66]}}, {"charge": "−1", "unpaired_electrons": 0, "lowest_of_the_charges_tried_at_fermi_levels": "above 2.51 eV", "formation_energy_in_r2scan_ev": 2.94, "correction_included_in_hse06_ev": -0.12, "bonds_of_the_added_Br": "Ta at 2.59, Ta at 2.80 Å", "other_minima": [{"uncorrected_energy_over_this_in_hse06_ev": 0.22, "unpaired_electrons": 0}], "unpaired_electrons_tried_in_either_method": [0], "starts": {"HSE06": 2, "r²SCAN": 15}, "largest_force_ev_per_angstrom": 0.036, "relaxed_positions_of_atoms_that_moved_over_0.15_angstrom": {"O4": [2.43, 11.33, 6.35], "O8": [4.96, 7.35, 8.86], "O9": [5.24, 11.02, 5.03], "O11": [1.72, 2.32, 9.74], "O13": [5.99, 8.69, 3.81], "O15": [2.93, 7.0, 10.72], "O16": [1.46, 0.02, -0.01], "O21": [3.35, 7.65, 4.18], "O22": [10.84, 1.23, 3.61], "O23": [0.74, 7.42, 3.78], "O29": [2.49, 4.52, 9.65], "O30": [5.59, 8.16, 11.37], "O31": [5.23, 6.45, 2.47], "O38": [1.52, 2.22, 1.76], "O44": [2.01, 6.73, 1.59], "O50": [3.23, 1.08, 8.4], "O51": [3.84, 8.3, 1.65], "O52": [7.44, 6.38, 10.45], "O53": [0.81, 9.41, 2.18], "O58": [4.82, 1.8, 1.65], "O60": [5.05, 5.66, 10.77], "O62": [6.39, 10.22, 1.37], "O75": [5.46, 1.62, 7.58], "Ta76": [2.2, 8.28, 2.78], "Ta77": [4.26, 6.59, 12.23], "Ta84": [0.79, 6.61, 0.0], "Ta97": [3.43, 3.02, 8.94], "Ta99": [3.47, 6.16, 9.07], "Br106": [3.05, 10.67, 3.3]}}]}